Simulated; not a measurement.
{"formula": "MgHfN2", "space_group": "R-3m", "property": "spin–orbit splittings at the band edges", "method": {"name": "r²SCAN with spin–orbit coupling", "program": "dft", "known_error": "In our tests on 11 semiconductors with no atom heavier than tellurium, r²SCAN's split-off energies were typically 5% under the measured ones (in Carrier and Wei, arXiv:cond-mat/0403409), while its gaps are usually too narrow, and its spin splittings have had only one test against measurement (Sakano et al., arXiv:1205.3005)."}, "notes": ["The bands, and so the gap, were made self-consistent with spin–orbit coupling, with no atom moved.", "The crystal has an inversion, which with time reversal keeps every level twofold, so no band's spins are split.", "Coordinates of k are in the reciprocal axes of the conventional cell.", "The remaining notes are on the crystal's structure and ground state.", "The gap in r²SCAN is typically 20 to 30% too narrow, by our tests."], "values": {"r²SCAN_gap_without_the_coupling_eV": 1.58, "r²SCAN_gap_with_the_coupling_eV": 1.55, "valence_top_at": "Γ", "conduction_bottom_at": "zone-boundary point k = (0, 0.5, 1)", "valence_spin_splitting_meV": 0, "valence_spin_splitting_coefficient_α_eV_Å": 0, "conduction_spin_splitting_meV": 0, "conduction_spin_splitting_coefficient_α_eV_Å": 0}, "structure": {"cell": {"a": 3.182, "c": 15.351}, "sites": [["Mg", "3a", 0, 0, 0], ["Hf", "3b", 0, 0, 0.5], ["N", "6c", 0, 0, 0.2456]], "relaxed_in": "r²SCAN", "starting_structure": "a calculated one from the Alexandria database"}, "ground_state": {"method": "r²SCAN", "program": "dft", "energy_above_hull_meV_per_atom": 13, "magnetic_order": "none"}, "notes_on_the_results": {"notes": ["Without the coupling, the valence edge at Γ has three levels within 127 meV. With it, the second pair of levels there lies 69 meV lower than the first, and the third 169 meV lower. The closest fit to one threefold level has a split-off energy of 84 meV. That doesn't count as a value, since the fit misses one of the levels by 18 meV.", "Without the coupling, the conduction edge isn't a threefold level that lies clear of the other bands, so it gets no split-off energy.", "The remaining notes are on the crystal's structure and ground state.", "The crystal lies 13 meV per atom above another structure of this formula, one built by analogy with a form of MgZrN₂, in space group I4_1/amd."]}, "run_times": {"this_property": ["r²SCAN+SOC single point with band energies (4 atoms, 196 k-points, with a search for the band edges over many further k-points): 6 s on 4 vCPUs (AMD EPYC)."]}}